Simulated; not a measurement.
{"fragment": "Mo(CH2CHCH2)3", "formula": "MoC9H15", "face": "Mo(110)", "about": "Part of a network of reactions for the thermal atomic layer deposition of Mo on itself. The slab was cut from the crystal at rev-vdW-DF2's lattice (a = 3.149 Å), and is 6.7 Å thick, with its lowest 50% of atoms held. In rev-vdW-DF2's tests of this slab with Cl, CO and an adatom, a finer k-mesh than the energies' moved an energy of adsorption by up to 0.03 eV (1.5%), a wider cell (where the site was the same) by 0.02 eV (0.8%), and more held layers by 0.02 eV (0.9%), where the percentages are of those energies' mean size. ", "method": "Plane-wave PAW DFT. rev-vdW-DF2 made the structures and vibrations, from starts that learned potentials proposed, and r²SCAN+rVV10, optB88-vdW and RPBE are single points on those structures. optB88-vdW is close kin to rev-vdW-DF2, so their agreement shows little, and RPBE has no dispersion, so it binds large fragments too weakly. A star marks what is adsorbed. Each fragment is alone in its cell on a clean face, where a film that grows is crowded and rough. Energies are electronic, with no zero-point energy unless they say so. The slab is Mo100, with its lowest 50 atoms held, in a cell of 1.75 nm² by 25 Å, with a dipole correction. Its k-mesh is 2×2 shifted for structures and 3×3 for energies, which are extrapolated from a Gaussian smearing of 0.2 eV. Each energy had a search for lower electronic states. rev-vdW-DF2's also tested for a magnet, and the other methods have spin only where it found one. Free molecules and solids were relaxed in rev-vdW-DF2 too, in cells and meshes of their own, and each method has one cutoff for them and the slab. Atoms count as bonded within 1.22 times the sum of their covalent radii plus 0.1 Å, and hollows of different stacking aren't told apart. Wavenumbers are with the slab held still, so by the reduced mass the stretch of a bond to one of its atoms is too low, by up to about half where that atom is much the lighter.", "search": "The learned potential PET-MAD relaxed 112 starts, which were made by docking it at random sites. It then tried 96 changes to the lowest. Another learned potential relaxed 144 more starts. DFT relaxed 4 of the proposed structures.", "known_errors": ["Against 9 binding energies of H, O and small molecules on Ru, Rh and Ir, derived from measurements, the mean absolute error was 0.33 eV (29% of the mean size) in rev-vdW-DF2, 0.49 (43%) in r²SCAN+rVV10, 0.33 (29%) in optB88-vdW and 0.29 (25%) in RPBE. In rev-vdW-DF2, all of them were too strong. RPBE's error is mostly that of NH₃ and two alkanes, which it binds too weakly or not at all. In rev-vdW-DF2, 7 differences between them of over 0.2 eV (0.61 on average) were 25% off, and 100% had the right sign. So rev-vdW-DF2 missed our pass mark (0.2 eV and 25%, with differences under 50% off and 85% right in sign). Trends between faces are barely tested. No measured case had a halogen, a precursor or a large ligand, or was on Mo or a compound.", "In all 26 whole reactions that were checked against tabulated enthalpies (of metal halides, carbonyls and RuO₄), all four methods put the way from the gaseous precursor to the film too far uphill, by a mean 1.6 to 1.9 eV a molecule (47% to 57% of the mean size). Their spread doesn't show this error, and how it's shared among the steps is unknown.", "A random 75 early fragments were searched again, about three times as hard and from another seed. In rev-vdW-DF2 that found a state over 0.1 eV lower (3% of a mean formation energy) in 6 of them, by at most 0.8 eV. The larger ones among them had had about 50 to 65 starts on PET-MAD, where later ones have 112."], "first_starts_that_became_something_else_on_PET-MAD": {"Mo(CH2CHCH2)2* + CH2CHCH2*": 8, "MoH(CH2CHCH2)2(CH2CHCH)*": 5, "Mo(CH2CHCH2)2(CH2CCH2)* + H*": 2, "Mo(CH2CHCH2)2(CH2CHCH)* + H*": 2, "others": 2}, "formation_energy_eV": {"reaction": "Mo(solid) + 9 CH4(g) → Mo(CH2CHCH2)3* + 10.5 H2(g)", "rev-vdW-DF2": 5.53, "r²SCAN+rVV10": 6.06, "optB88-vdW": 5.76, "RPBE": 9.35, "range": "3.82 eV, 57% of their mean size (0.53 eV without RPBE)", "signs": "agree"}, "in_rev-vdW-DF2": {"bonded": "Mo to 4 Mo; C to 3 Mo (×3); H to 1 Mo (×3); C to 1 Mo (×4); C to 2 Mo", "bonds_to_the_slab_Å": {"Mo1–Mo(s)": [2.45, 2.6, 2.83, 2.89], "C2–Mo(s)": [2.31, 2.34, 2.45], "H4–Mo(s)": [2.11], "C5–Mo(s)": [2.38], "C10–Mo(s)": [2.2], "C13–Mo(s)": [2.38, 2.39, 2.56], "H14–Mo(s)": [2.02], "C15–Mo(s)": [2.37], "C18–Mo(s)": [2.27], "C21–Mo(s)": [2.28, 2.36], "C23–Mo(s)": [2.38, 2.47, 2.49], "H25–Mo(s)": [2.1]}, "own_bonds_Å": {"C2–H4": 1.14, "Mo1–C5": 2.4, "C2–C5": 1.51, "Mo1–C7": 2.15, "C5–C7": 1.47, "C10–C13": 1.48, "C13–H14": 1.15, "Mo1–C15": 2.35, "C13–C15": 1.51, "Mo1–C18": 2.39, "C18–C21": 1.49, "C21–C23": 1.51, "C23–H25": 1.14}, "bader_charge_e": -2.2, "bader_charges_e": {"Mo1": 0.72, "C2": -0.46, "C5": -0.26, "C7": -0.29, "C10": -0.27, "C13": -0.33, "C15": -0.34, "C18": -0.34, "C21": -0.31, "C23": -0.43}, "work_function_eV": {"clean": 4.84, "with_it": 4.03}, "d_band_centre_of_the_bonded_atoms_when_clean_eV": -0.2, "largest_move_of_a_slab_atom_Å": 0.21, "wavenumbers_cm-1": "84 94 127 139 156 178 180 203 221 234 240 256 297 306 332 333 355 387 407 415 468 482 497 506 521 549 561 587 639 647 743 783 826 847 863 864 876 941 958 987 998 1001 1039 1046 1049 1059 1090 1109 1129 1160 1166 1237 1272 1277 1281 1339 1352 1362 1367 1378 2421 2499 2501 2630 2661 2839 2852 2910 2936 2962 2965 2973 2979 3011 3045", "poses_and_their_eV_above_it_on_the_structures_mesh": [["Mo to 4 Mo; C to 3 Mo (×3); H to 1 Mo (×3); C to 1 Mo (×4); C to 2 Mo", 0.0], ["Mo to 4 Mo; C to 3 Mo (×3); H to 1 Mo (×3); C to 1 Mo (×4); C to 2 Mo", 0.1], ["Mo to 4 Mo; C to 1 Mo (×5); C to 3 Mo (×3); H to 1 Mo (×3)", 0.3]], "structure_Å": "Mo1 0.00 0.00 1.98; C2 3.36 -0.60 1.78; H3 4.24 -1.20 2.15; H4 3.62 0.48 2.06; C5 2.12 -0.98 2.54; H6 2.10 -2.03 2.87; C7 1.55 0.00 3.47; H8 1.15 -0.41 4.41; H9 2.11 0.94 3.61; C10 -3.22 -3.68 2.20; H11 -4.26 -3.63 2.57; H12 -2.61 -4.37 2.79; C13 -2.62 -2.38 1.83; H14 -3.42 -1.56 1.96; C15 -1.31 -1.90 2.41; H16 -0.69 -2.74 2.76; H17 -1.54 -1.26 3.29; C18 -1.99 1.23 2.45; H19 -2.72 0.54 2.91; H20 -1.17 1.45 3.18; C21 -2.63 2.49 1.98; H22 -2.11 3.40 2.35; C23 -4.13 2.61 1.83; H24 -4.63 3.29 2.53; H25 -4.59 1.59 2.06; Mo(s) 1.81 -1.39 0.21; Mo(s) 0.86 1.18 0.02; Mo(s) -0.95 -1.52 0.10; Mo(s) -1.83 1.18 0.18; Mo(s) 4.56 -1.48 0.02; Mo(s) 3.58 1.13 0.05; Mo(s) -2.73 -4.01 0.09; Mo(s) -3.71 -1.38 -0.03; Mo(s) -2.77 3.69 0.05; Mo(s) -4.59 1.14 0.01; Mo(s) -5.46 3.71 0.07"}, "run_times": ["a search for a fragment's poses with the learned potential PET-MAD (125 atoms): 1,179 s on 16 vCPUs (AMD EPYC).", "relaxations with a learned potential, and not DFT (125 atoms): 39 s on one shared H100.", "rev-vdW-DF2 relaxation of a slab, 5 runs (100 to 125 atoms): 112 to 615 s each on 16 vCPUs (AMD EPYC).", "rev-vdW-DF2 single point on a slab, with a search for lower electronic states, 3 runs (100 to 125 atoms): 64 to 728 s each on 16 vCPUs (AMD EPYC).", "r²SCAN+rVV10 single point on a slab, with a search for lower electronic states, 2 runs (100 to 125 atoms): 253 to 452 s each on 16 vCPUs (AMD EPYC).", "optB88-vdW single point on a slab, with a search for lower electronic states, 2 runs (100 to 125 atoms): 78 to 136 s each on 16 vCPUs (AMD EPYC).", "RPBE single point on a slab, with a search for lower electronic states, 2 runs (100 to 125 atoms): 63 to 136 s each on 16 vCPUs (AMD EPYC).", "rev-vdW-DF2 force constants of an adsorbate by finite differences in the DFT code, 5 runs (125 atoms): 1,280 to 1,886 s each on 16 vCPUs (AMD EPYC)."]}